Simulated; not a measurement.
{"formula": "HgBrCl", "space_group": "P2_1/m", "property": "Bader charges", "method": {"name": "r²SCAN+rVV10, with Bader's analysis of the density", "program": "our DFT code", "known_error": "In our tests on over 100 crystals, our DFT code's and VASP's mean charges of an element differed by 0.01 e in the median, and by about 0.3 e at most, in perchlorates, where our DFT code's match a calculation with all the electrons."}, "notes": ["A Bader charge is not an oxidation state: in a salt it's usually smaller, and in an alloy it also counts how the atoms share the space.", "Our own script averages the atoms' charges, and gives any maximum of the density on a bond between two like atoms of a non-metal or metalloid to those atoms.", "The values leave out spin–orbit coupling.", "The remaining notes are on the crystal's structure and ground state.", "In a crystal of molecules, the gap in r²SCAN+rVV10 was typically 35 to 45% narrower than by G₀W₀ in our tests."], "values": {"mean_charges_e": {"Hg": 0.81, "Br": -0.34, "Cl": -0.47}, "mean_basin_volumes_Å3": {"Hg": 22.5, "Br": 34.9, "Cl": 31.0}}, "structure": {"cell": {"a": 6.159, "b": 4.412, "c": 6.662, "beta": 99.36}, "sites": [["Hg", "2e", 0.0066, 0.25, 0.2492], ["Br", "2e", 0.2697, 0.25, 0.5745], ["Cl", "2e", 0.7554, 0.25, 0.9369]], "relaxed_in": "r²SCAN+rVV10", "starting_structure": "a calculated one from the Open Quantum Materials Database"}, "ground_state": {"method": "r²SCAN+rVV10", "program": "our DFT code", "energy_above_hull_meV_per_atom": 6, "magnetic_order": "none"}, "run_times": {"this_property": ["Our DFT code, r²SCAN+rVV10 single point with Bader charges (6 atoms, 210 k-points): 25 s on 4 vCPUs (Intel Xeon)."]}}